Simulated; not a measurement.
{"title": "Selective deposition: binding and first reactions of Ru(dmbd)(CO)₃ [tricarbonyl(2,3-dimethylbutadiene)ruthenium] on β-Si₃N₄(0001) with 6.0 Cl and 6.0 NH per nm²", "notation": "A star marks what is bound to the surface. ·H marks a molecule or ligand that has taken up a hydrogen. dmbd is 2,3-dimethylbutadiene and CO is carbonyl.", "series": [{"series": "Selective deposition: Ru(dmbd)(CO)₃ [tricarbonyl(2,3-dimethylbutadiene)ruthenium] on each surface", "what_changes": "the surface"}, {"series": "Selective deposition: each precursor on β-Si₃N₄(0001) with 6.0 Cl and 6.0 NH per nm²", "what_changes": "the precursor"}], "method": {"slab": "The slab was cut from the bulk crystal, with five atomic planes. Its lowest layers are held at the bulk's places, and their cut bonds are capped with H. Its top was annealed with the learned potential PET-MAD-S 1.6, and r²SCAN+rVV10 then chose among several forms. For this record DFT relaxed all but the 60 held atoms of the slab's 141 (Si₄₅N₆₀H₂₇Cl₉), in a periodic cell of 13.16 by 13.16 Å at 120° (1.50 nm²) that is 30 Å high.", "dft": "Plane-wave PAW DFT, with a cutoff of 540 eV (around which the plane waves fade out), the Γ point alone, Gaussian smearing of 0.01 eV and a dipole correction. Each gas is one molecule in a box, at the same cutoff. Structures were converged on r²SCAN+rVV10's own forces, to 0.03 eV/Å unless a doubt says otherwise, by our optimiser, in which a learned potential only chooses the next point. Each energy is then a single point with a search for lower electronic states, magnetic ones included. The values in HSE06-D3(BJ), optB88-vdW, rev-vdW-DF2 and ωB97M-V are such single points on r²SCAN+rVV10's structures, and not those methods' own minima or saddles.", "search_for_poses": "Poses of the whole molecule were proposed by the learned potential PET-MAD-S 1.6.0 and another learned potential, from 240 starts and by brief heating. DFT relaxed 7 of the lowest. The bound state is the lowest that stayed whole, of those and of the reactions' own starts, and a lower one may exist.", "search_for_reactions": "The sorts of reaction were chosen by rule, from the molecule's groups and the face's sites. Each was searched with the potential PET-MAD (PET-MAD-S 1.6, learned from r²SCAN without spin), with D3(BJ) added, from many docked starts at a few sites of each kind and from the lowest poses, by climbing from half-made bonds and by driving them. A second search with a learned potential proposed further paths. DFT followed the likeliest paths of the likeliest sorts, going by their tops and by how firmly their products are held. A product is its own path's, and a lower one may lie at another site. A saddle has a negative curvature in DFT, and was followed down on both sides. No barrier was searched for between the gas, the bound state and a path's own start. A lower path, or another reaction altogether, may exist.", "warnings": "The optimiser's points go through the program's interface for dynamics, which can warn of a trajectory's energy whenever the search jumps to an unrelated structure. A real change of electronic state at a given structure shows against its single point, and is then listed as a doubt.", "states": "All of these are r²SCAN+rVV10's, unless a key names another method. An atom's number is its place in the cell, and a bonded neighbour is any atom within about 1.3 times the sum of the covalent radii, which at a saddle can be a mere contact. Energies count from the surface before the step, with any arriving gas far away. An imaginary wavenumber is from DFT's curvature along a direction that the optimiser's model gave, so its size is a lower limit. A slab's gap and edges are those of the whole thin slab at its k-points, surface states and underside included, so they aren't the material's own. Where a molecule has no bound empty level, its LUMO is a state of its box. The dipole is the whole cell's, and is positive where its positive end is on top. Lists of vibrations hold the other atoms still, and so can give a smaller imaginary one. Positions are those of the molecule and the atoms that hold it, with the vacuum along +z."}, "known_errors": ["This method's transition states missed our check against measurements: r²SCAN+rVV10 put 18 of 19, mostly of small molecules on silicon and metals, lower against the gas than experiments do, and was off by 0.38 eV on average (76% of their mean size, or 3.7 decades in a rate at 250 °C), and rev-vdW-DF2 by 0.30 eV (59%). A second check judged r²SCAN+rVV10's mean errors by pass marks that we fixed beforehand. Its measurements are mostly of small molecules, and its desorptions mostly of weakly bound ones, near 200 K. The 55 free-energy barriers to desorption from metals were 22% off, mostly too high, which passes, but is no better than guessing one value for all (rev-vdW-DF2 was 30% off, mostly too low, and misses). Without Au and Ag r²SCAN+rVV10's error is 32%, which would miss. The 31 on bare oxides and graphite were 18% off, which passes (rev-vdW-DF2 was 29% off, and misses). The 20 prefactors of desorption were 1.5 decades off, mostly too high, which only just passes, but is no better than guessing one value for all. The 16 free-energy barriers to a first reaction on metals were 26% off, mostly too low, which misses (rev-vdW-DF2 was 26% off, mostly too low, and misses). The 14 free-energy barriers to a layer's decomposition on metals were 51% off, mostly too high, which misses, and is no better than guessing one value for all (rev-vdW-DF2 was 50% off, and misses). The worst was four times too high, in a perfect layer that left its fragments no free site, and 3 more layers gave no value. The 10 chances that a precursor reacts at a collision were 4.2 decades off, too high in 8, which misses, and is no better than guessing one value for all (rev-vdW-DF2 was 4.0 decades off, too high in 8, and misses). About half of those references are our estimates from the dose that saturates a face, whereas the calculation is for its best site. The 12 chances that H₂ or CH₄ reacts at a collision with a metal were 1.6 decades off, too high in 12, which passes (rev-vdW-DF2 was 1.0 decades off, too high in 10, and passes). The 43 full layers' densities were 27% off, which misses. On metals the outcome was right for 42 of 43 molecules that react on heating, and 18 of 27 that leave whole, which misses. Another 5 of its slowest cases hadn't ended. No rate was checked for a precursor of Mo, Ru or Hf, on a native oxide, or for any precursor on a layer.", "In r²SCAN+rVV10, 39 bound states moved by 0.02 eV on average (1% of the binding), and by 0.2 eV at most. The tops of 34 fastest reactions moved by 0.11 eV (11% of the barrier): four were lower by 0.1 to 0.5 eV, and three were higher, the worst by 0.8 and 1.2 eV. Once a slower reaction's top fell by 0.5 eV, which made it the fastest. Both searches share their potentials and their rules for sites, so they can miss the same path.", "Outside the rates, energies are electronic ones, extrapolated to no smearing, with no zero-point, thermal or entropy terms and no spin–orbit coupling. They hold for this slab and coverage, and the slab's size wasn't varied for this case.", "The face is one ideal slab, without steps, defects or impurities other than any that its description names, and it carries one such molecule in each cell.", "These are calculated steps on ideal slabs, and no forecast of whether or where a film grows, even where the methods agree. A rule that we built on such steps called 22 of 50 published cases of selective deposition rightly (44%), where always saying “no selectivity” gets 25."], "binding": {"value": {"quantity": "adsorption energy, which is negative where it binds. With its sign turned it's the barrier to desorption, if none lies in the way of adsorption", "eV": {"r²SCAN+rVV10": -0.48, "HSE06-D3(BJ)": -0.53, "optB88-vdW": -0.61, "rev-vdW-DF2": -0.41, "ωB97M-V": -0.53}, "agreement": "The slab's 5 methods with dispersion agree on the sign, and span 0.20 eV, or 42% of r²SCAN+rVV10's value."}, "relaxed_poses_above_the_lowest_in_r²SCAN+rVV10_eV": "0.00, 0.00, 0.01, 0.03, 0.05, 0.09, 0.09. These are the relaxations' own energies, before any search for a lower magnetic state.", "held_by": "no bond or hydrogen bond, going by distances", "shortest_distances_Å": {"its O to the face's Cl": 3.17}, "states": {"the surface alone": {"bonded_neighbours_Å": {"Cl134": "Si86 2.07", "Cl135": "Si87 2.07"}, "bader_charges_e": {"Cl134": -0.79, "Cl135": -0.79}, "gap_eV": {"r²SCAN+rVV10": 4.64, "HSE06-D3(BJ)": 5.04}, "band_edges_from_the_vacuum_eV": {"r²SCAN+rVV10": {"highest_filled": -6.46, "lowest_empty": -1.82}, "HSE06-D3(BJ)": {"highest_filled": -7.08, "lowest_empty": -2.04}}, "dipole_e_Å": -1.1}, "the free molecule": {"bonded_neighbours_Å": {"Ru142": "C161 1.91, C159 1.91, C163 1.91, C148 2.20, C143 2.20, C146 2.21, C144 2.21", "H154": "C147 1.09", "O162": "C161 1.15"}, "bader_charges_e": {"Ru142": 0.87, "H154": 0.01, "O162": -1.19}, "homo_lumo_gap_eV": {"r²SCAN+rVV10": 4.22, "HSE06-D3(BJ)": 5.02}}, "the bound molecule": {"bonded_neighbours_Å": {"Cl134": "Si86 2.07", "Cl135": "Si87 2.06", "Ru142": "C159 1.91, C161 1.91, C163 1.92, C143 2.20, C148 2.21, C144 2.21, C146 2.21", "H154": "C147 1.09", "O162": "C161 1.15"}, "bader_charges_e": {"Cl134": -0.79, "Cl135": -0.78, "Ru142": 0.87, "H154": 0.02, "O162": -1.2, "sum over the atoms from the gas": -0.01}, "gap_eV": {"r²SCAN+rVV10": 3.99, "HSE06-D3(BJ)": 4.16}, "dipole_e_Å": -1.15}}, "vibrations": {"method": "r²SCAN+rVV10, harmonic, with imaginary wavenumbers written as negative", "moving_atoms": "C9H10O3Ru", "zero_point_energy_less_the_reactants_eV": 0.01, "wavenumbers_per_cm": [3198, 3192, 3128, 3120, 3116, 3112, 3090, 3081, 3015, 3014, 2093, 2037, 2010, 1511, 1502, 1493, 1486, 1470, 1467, 1437, 1403, 1397, 1349, 1276, 1205, 1048, 1045, 1021, 1004, 1004, 944, 929, 923, 821, 790, 730, 626, 590, 570, 536, 514, 507, 489, 476, 462, 460, 455, 446, 438, 399, 386, 358, 329, 213, 193, 179, 170, 99, 92, 85, 77, 72, 67, 43, 35, 28, 25, 14, 12]}, "positions_Å": "Si86 8.12 -1.58 12.99; Si87 8.12 6.02 12.99; Cl134 8.62 -2.47 14.79; Cl135 8.62 5.15 14.79; Ru142 6.82 1.76 18.93; C143 5.77 0.05 19.82; C144 6.63 -0.44 18.76; C145 6.07 -1.20 17.60; C146 8.01 -0.11 18.88; C147 9.02 -0.46 17.83; C148 8.39 0.66 20.03; H149 4.71 -0.07 19.66; H150 6.08 -0.05 20.85; H151 5.02 -0.93 17.44; H152 6.62 -1.03 16.68; H153 6.10 -2.27 17.82; H154 8.62 -0.39 16.82; H155 9.36 -1.50 17.98; H156 9.89 0.18 17.90; H157 9.40 1.04 20.05; H158 8.00 0.41 21.01; C159 5.36 2.16 17.77; O160 4.44 2.33 17.10; C161 8.11 2.73 17.90; O162 8.95 3.23 17.29; C163 6.47 3.04 20.31; O164 6.27 3.77 21.17"}, "reactions": [{"sort": "loss of its CO to the gas", "equation": "Ru(dmbd)(CO)₃ → Ru(dmbd)(CO)₂* + CO", "reacting_bonds": {"where_the_path's_search_began": "at a Cl atom bonded to one Si", "bonds_to_form": ["Ru142–Cl140"], "bonds_to_break": ["Ru142–C161"]}, "outcome": "One saddle was found on the path.", "values": [{"quantity": "barrier, from the bound molecule to the highest saddle", "eV": {"r²SCAN+rVV10": 1.67, "HSE06-D3(BJ)": 1.66, "optB88-vdW": 1.56, "rev-vdW-DF2": 1.66, "ωB97M-V": 1.54}, "agreement": "The slab's 5 methods with dispersion span 0.13 eV, or 8% of r²SCAN+rVV10's value."}, {"quantity": "energy of the highest saddle, from the reactants apart", "eV": {"r²SCAN+rVV10": 1.2, "HSE06-D3(BJ)": 1.13, "optB88-vdW": 0.95, "rev-vdW-DF2": 1.25, "ωB97M-V": 1.0}, "agreement": "The slab's 5 methods with dispersion agree on the sign, and span 0.30 eV, or 25% of r²SCAN+rVV10's value."}, {"quantity": "reaction energy with all the products on the surface, from the reactants apart", "eV": {"r²SCAN+rVV10": 1.06, "HSE06-D3(BJ)": 0.94, "optB88-vdW": 0.83, "rev-vdW-DF2": 1.15, "ωB97M-V": 0.72}, "agreement": "The slab's 5 methods with dispersion agree on the sign, and span 0.43 eV, or 41% of r²SCAN+rVV10's value."}, {"quantity": "reaction energy with the by-product in the gas, from the reactants apart", "eV": {"r²SCAN+rVV10": 1.2, "HSE06-D3(BJ)": 1.06, "optB88-vdW": 0.99, "rev-vdW-DF2": 1.24, "ωB97M-V": 0.85}, "agreement": "The slab's 5 methods with dispersion agree on the sign, and span 0.39 eV, or 32% of r²SCAN+rVV10's value."}, {"quantity": "desorption energy of the by-product, which includes the surface's relaxation afterwards, with no barrier searched for", "eV": {"r²SCAN+rVV10": 0.14, "HSE06-D3(BJ)": 0.12, "optB88-vdW": 0.17, "rev-vdW-DF2": 0.09, "ωB97M-V": 0.13}, "agreement": "The slab's 5 methods with dispersion agree on the sign, and span 0.08 eV, or 57% of r²SCAN+rVV10's value."}], "states": [{"state": "the path's start", "is": "a minimum", "energy_eV": -0.39, "lengths_Å": {"Ru142–Cl140": 4.03, "Ru142–C161": 1.91}, "bonded_neighbours_Å": {"Cl140": "Si92 2.06", "Ru142": "C161 1.91, C159 1.91, C163 1.91, C143 2.20, C148 2.21, C144 2.21, C146 2.22", "C161": "O162 1.15, Ru142 1.91"}, "bader_charges_e": {"Cl140": -0.79, "Ru142": 0.87, "C161": 0.98, "sum over the atoms from the gas": 0.0}, "gap_eV": {"r²SCAN+rVV10": 4.11, "HSE06-D3(BJ)": 4.28}, "dipole_e_Å": -0.87}, {"state": "the saddle", "is": "a saddle", "energy_eV": 1.2, "lengths_Å": {"Ru142–Cl140": 3.07, "Ru142–C161": 2.83}, "angles_deg": {"C161–Ru142–Cl140": 64}, "imaginary_wavenumber_per_cm": 74, "bonded_neighbours_Å": {"Cl140": "Si92 2.08", "Ru142": "C163 1.87, C159 1.88, C143 2.09, C144 2.22, C148 2.23, C146 2.27", "C161": "O162 1.13"}, "bader_charges_e": {"Cl140": -0.79, "Ru142": 0.8, "C161": 1.12}, "gap_eV": {"r²SCAN+rVV10": 2.43, "HSE06-D3(BJ)": 3.24}, "dipole_e_Å": -0.96}, {"state": "the path's end", "is": "a minimum", "energy_eV": 1.06, "lengths_Å": {"Ru142–Cl140": 2.75, "Ru142–C161": 3.75}, "bonded_neighbours_Å": {"Cl140": "Si92 2.10, Ru142 2.75", "Ru142": "C163 1.87, C159 1.88, C143 2.09, C144 2.21, C148 2.21, C146 2.25, Cl140 2.75", "C161": "O162 1.13"}, "bader_charges_e": {"Cl140": -0.78, "Ru142": 0.79, "C161": 1.19}, "gap_eV": {"r²SCAN+rVV10": 2.88, "HSE06-D3(BJ)": 3.68}, "dipole_e_Å": -1.08}, {"state": "the surface after the step", "is": "a minimum", "lengths_Å": {"Ru142–Cl140": 2.7}, "bonded_neighbours_Å": {"Cl140": "Si92 2.10, Ru142 2.70", "Ru142": "C159 1.88, C163 1.88, C143 2.10, C144 2.19, C148 2.22, C146 2.24, Cl140 2.70"}, "bader_charges_e": {"Cl140": -0.78, "Ru142": 0.79}, "gap_eV": {"r²SCAN+rVV10": 3.0, "HSE06-D3(BJ)": 3.73}, "band_edges_from_the_vacuum_eV": {"r²SCAN+rVV10": {"highest_filled": -5.36, "lowest_empty": -2.36}, "HSE06-D3(BJ)": {"highest_filled": -5.83, "lowest_empty": -2.1}}, "dipole_e_Å": -1.12}, {"state": "the leaving gas", "is": "a molecule of CO", "bonded_neighbours_Å": {"C161": "O162 1.13"}, "bader_charges_e": {"C161": 1.21}, "homo_lumo_gap_eV": {"r²SCAN+rVV10": 7.82, "HSE06-D3(BJ)": 9.19}}], "vibrations_at_its_top": {"method": "r²SCAN+rVV10, harmonic, with imaginary wavenumbers written as negative", "moving_atoms": "C9H10O3Ru", "zero_point_energy_less_the_reactants_eV": -0.05, "wavenumbers_per_cm": [3200, 3156, 3128, 3121, 3117, 3089, 3080, 3076, 3021, 3013, 2109, 2027, 1977, 1510, 1506, 1496, 1483, 1473, 1466, 1437, 1404, 1394, 1350, 1270, 1201, 1050, 1033, 1027, 1015, 998, 992, 923, 895, 845, 776, 727, 626, 588, 578, 538, 518, 510, 490, 476, 457, 441, 415, 394, 347, 319, 235, 203, 192, 181, 166, 125, 107, 101, 98, 90, 78, 70, 54, 44, 38, 30, 19, 15, -91]}, "positions_Å": {"the saddle": "Si92 7.75 1.36 12.98; Cl140 6.70 1.34 14.78; Ru142 7.42 2.22 17.64; C143 7.70 1.99 19.70; C144 6.68 1.02 19.35; C145 5.36 1.00 20.06; C146 7.06 0.09 18.34; C147 6.08 -0.88 17.75; C148 8.36 0.20 17.77; H149 7.39 2.80 20.35; H150 8.72 1.66 19.90; H151 5.04 2.01 20.32; H152 4.57 0.53 19.49; H153 5.46 0.45 21.00; H154 5.05 -0.53 17.76; H155 6.12 -1.82 18.31; H156 6.36 -1.12 16.72; H157 8.56 -0.39 16.89; H158 9.22 0.37 18.40; C159 6.64 3.91 17.84; O160 6.21 4.97 17.99; C161 4.66 2.06 17.05; O162 3.82 2.54 17.65; C163 9.07 2.93 17.12; O164 10.16 3.33 17.04", "the surface after the step": "Si92 7.75 1.36 12.99; Cl140 6.69 1.38 14.81; Ru142 7.63 2.11 17.24; C143 7.51 2.02 19.33; C144 6.49 1.12 18.83; C145 5.05 1.28 19.20; C146 6.97 0.10 17.98; C147 6.04 -0.84 17.27; C148 8.37 0.07 17.69; H149 7.16 2.90 19.86; H150 8.42 1.61 19.76; H151 4.83 2.32 19.45; H152 4.36 0.98 18.41; H153 4.81 0.68 20.08; H154 5.12 -0.35 16.93; H155 5.75 -1.65 17.95; H156 6.53 -1.29 16.41; H157 8.69 -0.59 16.89; H158 9.10 0.21 18.48; C159 6.71 3.75 17.27; O160 6.19 4.77 17.42; C163 9.33 2.87 17.00; O164 10.38 3.34 17.05"}}], "other_sorts_that_were_searched": [{"sort": "addition of the face's N–H to its dmbd ligand and its Ru", "equation": "N–H* + Ru(dmbd)(CO)₃ → N–Ru(CO)₃(dmbd·H)*", "outcome": "The potential ranked it behind those above, so DFT didn't follow it."}], "rates": {"about": "Rates are by transition-state theory, from each named method's energies on r²SCAN+rVV10's structures, with a value for each temperature. The spread is the range of the methods' logarithms. rev-vdW-DF2 and optB88-vdW are close kin, so their agreement shows little. Gases are ideal, with their translation, rigid rotation, symmetry number and spin. Calculated vibrations are r²SCAN+rVV10's harmonic ones, of the whole molecule and of the surface's light atoms that it engages. A small imaginary one counts as real, and any under 50 cm⁻¹ is raised to that. Every site is taken to cover 0.2 nm², to match the calculated one, to ignore its neighbours and to trap each molecule that strikes it while it's empty. Desorption follows from that by detailed balance. “At once” marks a constant over kT/h, about 10¹³ s⁻¹, where this theory fails and no spread is given. A reaction's rate is how fast an unreacted site is converted for good, if that were its only reaction. A product can fall back until its by-product leaves, or until a further step uses it up, which is assumed to take a second. Only the time that a site spends unreacted is counted, so a rate can exceed that step's. The rate includes the wait for a molecule, so it can't exceed the collisions, and methods that all reach that limit may still differ on the barrier. Tunnelling, other conformers and a weakly bound molecule's free gliding are left out, so the spread isn't the whole error. These are single steps on an ideal face, and not rates of growth.", "celsius": [150, 250, 350, 450], "gas_pressure_Pa": 10, "log10_collisions_with_a_site_per_second": [4.2, 4.1, 4.1, 4.1], "the_whole_molecule": {"vibrations": "calculated", "entropy_of_adsorption_J_per_mol_K_at_250_C_and_1_bar": -189, "desorption": {"log10_rate_constant_per_second": {"r²SCAN+rVV10": ["at once", "at once", "at once", "at once"], "rev-vdW-DF2": ["at once", "at once", "at once", "at once"], "optB88-vdW": [11.8, 13.0, "at once", "at once"], "HSE06-D3(BJ)": [12.8, "at once", "at once", "at once"], "ωB97M-V": [12.7, "at once", "at once", "at once"]}}, "log10_share_of_sites_taken_if_it_did_not_react": {"r²SCAN+rVV10": [-9.2, -10.1, -10.7, -11.1], "rev-vdW-DF2": [-10.0, -10.8, -11.3, -11.6], "optB88-vdW": [-7.7, -8.9, -9.7, -10.2], "HSE06-D3(BJ)": [-8.6, -9.6, -10.3, -10.8], "ωB97M-V": [-8.5, -9.6, -10.3, -10.7], "spread": [2.3, 1.9, 1.6, 1.4]}}, "reactions": [{"equation": "Ru(dmbd)(CO)₃ → Ru(dmbd)(CO)₂* + CO", "vibrations": "calculated", "over_its_transition_state_from_the_bound_molecule": {"log10_prefactor_per_second_at_250_C": 13.6, "arrhenius_activation_energy_eV_at_250_C": {"r²SCAN+rVV10": 1.66, "rev-vdW-DF2": 1.64, "optB88-vdW": 1.54, "HSE06-D3(BJ)": 1.64, "ωB97M-V": 1.52}, "log10_rate_constant_per_second": {"r²SCAN+rVV10": [-6.1, -2.3, 0.2, 2.1], "rev-vdW-DF2": [-5.9, -2.2, 0.4, 2.2], "optB88-vdW": [-4.7, -1.2, 1.2, 2.9], "HSE06-D3(BJ)": [-5.9, -2.2, 0.3, 2.2], "ωB97M-V": [-4.4, -1.0, 1.4, 3.1], "spread": [1.7, 1.3, 1.2, 1.0]}}, "log10_reverse_rate_constant_per_second": {"r²SCAN+rVV10": [10.6, 10.9, 11.1, 11.2], "rev-vdW-DF2": [10.9, 11.2, 11.3, 11.4], "optB88-vdW": [10.7, 11.0, 11.2, 11.3], "HSE06-D3(BJ)": [9.9, 10.3, 10.6, 10.8], "ωB97M-V": [8.9, 9.5, 9.9, 10.2], "spread": [2.0, 1.7, 1.4, 1.2]}, "desorption_of_its_by_product": "at once", "log10_chance_that_a_colliding_molecule_reacts_before_it_leaves": {"r²SCAN+rVV10": [-19.5, -16.6, -14.6, -13.1], "rev-vdW-DF2": [-20.1, -17.1, -15.0, -13.5], "optB88-vdW": [-16.5, -14.2, -12.6, -11.4], "HSE06-D3(BJ)": [-18.7, -16.0, -14.1, -12.6], "ωB97M-V": [-17.2, -14.7, -13.0, -11.7], "spread": [3.6, 2.9, 2.4, 2.1]}, "log10_rate_per_site_per_second": {"r²SCAN+rVV10": [-15.3, -12.4, -10.5, -9.0], "rev-vdW-DF2": [-15.9, -13.0, -10.9, -9.4], "optB88-vdW": [-12.3, -10.0, -8.4, -7.3], "HSE06-D3(BJ)": [-14.5, -11.8, -9.9, -8.6], "ωB97M-V": [-13.0, -10.6, -8.9, -7.7], "spread": [3.6, 3.0, 2.5, 2.1]}}]}, "notes_on_the_results": {"doubts": ["The crystal's own narrow channels run straight through the slab, to its held back. Its lowest empty level lies at its back."]}, "run_times": ["placing of the adsorbate's starts, by geometry alone: 5 s on 4 vCPUs (Intel Xeon).", "relaxations with a learned potential, and not DFT, 2 runs (164 atoms): 2 to 64 s each on one shared H100.", "anneals by molecular dynamics, and relaxations with a learned potential, and not DFT, 2 runs (162 to 164 atoms): 48 to 57 s each on one shared H100.", "search for poses with the learned potential PET-MAD-S 1.6.0 and D3 (164 atoms): 2,791 s on 16 vCPUs (AMD EPYC).", "r²SCAN+rVV10 relaxation, with the learned potential PET-MAD choosing the steps, 11 runs (141 to 164 atoms): 50 to 373 s each on 16 vCPUs (AMD EPYC, Intel Xeon).", "r²SCAN+rVV10 single point, with a search for lower electronic states, 8 runs (141 to 164 atoms): 59 to 369 s each on 16 vCPUs (AMD EPYC, Intel Xeon).", "r²SCAN+rVV10 relaxation of a molecule in the DFT code, with the learned potential PET-MAD choosing the steps (23 atoms): 43 s on 16 vCPUs (AMD EPYC).", "r²SCAN+rVV10 single point of a molecule in the DFT code, with a search for lower electronic states (23 atoms): 45 s on 16 vCPUs (AMD EPYC).", "search for the step's paths with the learned potential PET-MAD and D3(BJ), 2 runs (164 atoms): 5,888 to 23,792 s each on 16 vCPUs (AMD EPYC).", "first guesses at the step's saddles with the learned potential PET-MAD and D3(BJ), 2 runs (164 atoms): 624 to 1,106 s each on 16 vCPUs (AMD EPYC, Intel Xeon).", "searches for saddles and their ends with a learned potential, and not DFT, 5 runs (164 atoms): 12 to 668 s each on one shared H100.", "turning groups about their bonds, with no energies: 5 s on 4 vCPUs (AMD EPYC).", "checks of the proposed structures with the learned potential PET-MAD and D3(BJ) (164 atoms): 230 s on 8 vCPUs (Intel Xeon).", "r²SCAN+rVV10 search for saddles and their ends in the DFT code, with the learned potential PET-MAD choosing the steps (164 atoms): 6,795 s on 32 vCPUs (Intel Xeon).", "r²SCAN+rVV10 relaxation of a molecule in the DFT code, with the learned potential PET-MAD choosing the steps (2 atoms): 79 s on 8 vCPUs (Intel Xeon).", "r²SCAN+rVV10 single point of a molecule in the DFT code, with a search for lower electronic states (2 atoms): 124 s on 8 vCPUs (Intel Xeon).", "rev-vdW-DF2 single point of a molecule in the DFT code, with a search for lower electronic states (23 atoms): 19 s on 16 vCPUs (AMD EPYC).", "optB88-vdW single point of a molecule in the DFT code, with a search for lower electronic states (23 atoms): 19 s on 16 vCPUs (AMD EPYC).", "HSE06-D3(BJ) single point of a molecule in the DFT code, with a search for lower electronic states (23 atoms): 10 s on one H200.", "ωB97M-V single point of a molecule in the DFT code, with a search for lower electronic states (23 atoms): 23 s on one H200.", "rev-vdW-DF2 single point of a molecule in the DFT code, with a search for lower electronic states (2 atoms): 39 s on 8 vCPUs (Intel Xeon).", "optB88-vdW single point of a molecule in the DFT code, with a search for lower electronic states (2 atoms): 98 s on 8 vCPUs (Intel Xeon).", "HSE06-D3(BJ) single point of a molecule in the DFT code, with a search for lower electronic states (2 atoms): 35 s on 8 vCPUs (Intel Xeon).", "ωB97M-V single point of a molecule in the DFT code, with a search for lower electronic states (2 atoms): 90 s on 8 vCPUs (Intel Xeon).", "rev-vdW-DF2 single point, with a search for lower electronic states, 2 runs (141 to 164 atoms): 77 to 108 s each on 16 vCPUs (AMD EPYC, Intel Xeon).", "optB88-vdW single point, with a search for lower electronic states, 2 runs (141 to 164 atoms): 80 to 102 s each on 16 vCPUs (AMD EPYC, Intel Xeon).", "HSE06-D3(BJ) single point, with a search for lower electronic states, 2 runs (141 to 164 atoms): 686 to 1,050 s each on 16 vCPUs (Intel Xeon).", "ωB97M-V single point, with a search for lower electronic states, 2 runs (141 to 164 atoms): 970 to 3,380 s each on 16 vCPUs (AMD EPYC, Intel Xeon).", "rev-vdW-DF2 single points on 4 structures in the DFT code, with a search for lower electronic states (164 atoms): 526 s on 16 vCPUs (Intel Xeon).", "optB88-vdW single points on 4 structures in the DFT code, with a search for lower electronic states (164 atoms): 933 s on 16 vCPUs (Intel Xeon).", "HSE06-D3(BJ) single points on 4 structures in the DFT code, with a search for lower electronic states (164 atoms): 1,014 s on 16 vCPUs (AMD EPYC).", "a run of the DFT code that needed more memory (162 atoms): 494 s on 16 vCPUs (AMD EPYC).", "ωB97M-V single points on 4 structures in the DFT code, with a search for lower electronic states (164 atoms): 3,046 s on 32 vCPUs (AMD EPYC).", "r²SCAN+rVV10 force constants by finite differences in the DFT code, 10 runs (23 to 164 atoms): 154 to 3,670 s each on 16 vCPUs (AMD EPYC, Intel Xeon).", "r²SCAN+rVV10 force constants by finite differences in the DFT code (2 atoms): 173 s on 8 vCPUs (Intel Xeon)."]}